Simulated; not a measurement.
{"formula": "K3LaF7", "space_group": "Cm", "property": "relaxed structure and formation energy", "method": {"name": "r²SCAN", "program": "dft", "known_error": "On oxides and halides in our tests, it missed measured formation enthalpies by 0.07 eV per atom and volumes by 1% on average. Its competing phases and elements may have used any of our builds. Put on one zero, their energies agreed within 0.13 meV per atom in nine of ten, but about one magnetic run in fifty ended in another state."}, "notes": ["The hull is built from a list of measured and predicted phases of these elements, in the same method. Most of those were relaxed by a learned potential and then loosely by DFT, which in a few left the potential's cell as it was.", "A label such as K1 counts that element's sites, in the structure's order.", "The formation energy is relative to bcc K, double hcp La and F₂ molecules.", "Our list of phases has no other structure of this formula, so none was compared.", "r²SCAN can give a metal moments that are too large, or that the real one lacks, and can choose the wrong order."], "caution": "Some of these results are doubtful; see the notes after them.", "structure": {"cell": {"a": 9.296, "b": 8.895, "c": 6.857, "beta": 132.21}, "sites": [["K", "2a", 0, 0, 0], ["K", "4b", 0.0089, 0.2728, 0.5643], ["La", "2a", 0.5617, 0, 0.1194], ["F", "2a", 0.3696, 0, 0.2221], ["F", "2a", 0.6738, 0, 0.902], ["F", "2a", 0.8814, 0, 0.5135], ["F", "4b", 0.1241, 0.2456, 0.295], ["F", "4b", 0.3763, 0.2072, 0.8141]], "relaxed_in": "r²SCAN", "before_relaxation": {"source": "a calculated one from the Alexandria database", "space_group": "Cm", "cell": {"a": 9.316, "b": 9.044, "c": 6.947, "beta": 131.14}, "sites": [["K", "2a", 0, 0, 0], ["K", "4b", 0.0062, 0.274, 0.5623], ["La", "2a", 0.561, 0, 0.1194], ["F", "2a", 0.3722, 0, 0.2258], ["F", "2a", 0.6725, 0, 0.9028], ["F", "2a", 0.8734, 0, 0.508], ["F", "4b", 0.1193, 0.247, 0.2841], ["F", "4b", 0.3723, 0.2009, 0.8158]]}}, "values": {"formation_energy_eV_per_atom": -3.198, "energy_above_hull_meV_per_atom": 89, "cohesive_energy_eV_per_atom": 4.35, "band_gap_eV": 0.0, "states_at_fermi_level_per_eV_per_atom": 0.15, "unenhanced_sommerfeld_coefficient_mJ_per_K2_per_mol_of_atoms": 0.35, "density_g_per_cm3": 3.08, "volume_Å3_per_atom": 19.09, "magnetic_order": "ferromagnetic", "kind_of_order_is_decided_in_this_method": false, "net_moment_μB_per_formula_unit": 1.0, "dimensions_of_bonding": 3, "is_polar": true, "nearest_neighbours_Å": {"La–F": 2.31, "K–F": 2.62}, "neighbours": {"K1 and K2": "7 F at 2.62 to 2.79 Å", "La": "7 F at 2.31 to 2.44 Å", "F1, F2, F3, F4 and F5": "1 La at 2.31 to 2.44 Å and 3 K at 2.62 to 2.79 Å"}, "shortest_distances_of_other_pairs_Å": {"K–K": 3.89, "K–La": 3.93}, "lowest_mixture_of_other_formulas": [{"formula": "KLaF4", "space_group": "Pnma", "share_of_atoms": 0.545, "formation_energy_eV_per_atom": -4.025, "structure_is_from": "the Materials Project"}, {"formula": "KF2", "space_group": "I4/mmm", "share_of_atoms": 0.273, "formation_energy_eV_per_atom": -2.048, "structure_is_from": "our own calculations"}, {"formula": "KF", "space_group": "Fm-3m", "share_of_atoms": 0.182, "formation_energy_eV_per_atom": -2.929, "structure_is_from": "the Materials Project"}], "energy_above_that_mixture_meV_per_atom": 89}, "notes_on_the_results": {"notes": ["DFT reaches this structure both by itself and after a learned potential has taken the relaxation's first steps. No distortion of lower symmetry was looked for, except any that an order of spins or orbitals brings, so the crystal may be unstable against one.", "The states at the Fermi level are averaged over about 0.1 eV. Its bands overlap so little that this average may be what gives it most of them, so they and the Sommerfeld coefficient are only rough.", "The magnetic order is undecided, since the lowest states are too close to rank with confidence.", "Any gap is under 0.05 eV, as the valence and conduction bands touch or nearly do. They are at most 0.01 eV apart. The crystal's carriers and moments are those of holes in its anions' p bands. A functional without exact exchange spreads such holes too far, and so can a hybrid on the same symmetric structure. A real crystal would probably trap them, on single anions or in bonds between two, and not be a magnetic metal."]}, "run_times": {"relaxation_and_ground_state": ["The learned potential PET-MAD, first guess at the structure, which DFT may not use (11 atoms): 10 s on 4 vCPUs (AMD EPYC).", "r²SCAN single point, 5 runs (11 atoms): from 18 s (5×5×5 k-mesh, light settings) to 39 s (120 k-points, spin-polarised, light settings) on 4 vCPUs (Intel Xeon), summing to 2.5 min.", "r²SCAN single point, 22 runs (spin-polarised): from 7 s (11 atoms, 128 k-points, light settings) to 61 s (44 atoms, 32 k-points, light settings) on 16 vCPUs, summing to 8.1 min.", "r²SCAN relaxation, 3 runs (11 atoms, spin-polarised): from 10 s (75 k-points, 5 steps) to 39 s (180 k-points, 8 steps) on 16 vCPUs, summing to 80 s.", "r²SCAN single point with band energies, 4 runs (11 atoms, 432 k-points, spin-polarised): from 35 s (bands at 30 k-points) to 61 s (bands at 283 k-points) on 16 vCPUs (Intel Xeon), summing to 3.0 min.", "Together these used 3.5 vCPU-hours."]}}